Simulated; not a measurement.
{"subject": "A step of wet etching: the Ge–Ge bond of GeH(OH)₂–GeH₃, attacked in water by H₂O₂ with NH₃, as an oxidant, with 3 further water molecules", "context": "The cluster is a free molecule that stands for one site of germanium, with no lattice to hold it. The etchant is met in the SC-1 clean. Clusters and etchants are crossed systematically, so this needn't be a workable etch, and one step's rate isn't a film's etch rate.", "cluster_smiles": "[OH][GeH:1]([OH])[GeH3:2]", "etchant_smiles": "[OH:3][OH:4].N", "numbered_atoms": "1 is the centre, 2 leaves it, and 3 or an atom like it attacks, and parts from 4. Protons on N, O, S and halogens are free to move, so the names are of the starting forms.", "total_charge": 0, "method": {"search": "A learned potential (OrbMol-v2), with a correction for the solvent that we fitted to DFT, searched at random for the complexes, intermediates and saddles, with protons passing directly or by way of the other molecules. It kept only paths on which the named etchant breaks the named bond, though a water may bind the centre too, and which leave the cluster's other bonds whole. So an attack by another of the molecules, on another bond or on a capping group may be faster. Most of that search ran on a quicker network that we taught to copy the potential, which then refined the lowest. All structures are closed shells, so no path by way of radicals, or of the solid's own electrons and holes, was searched.", "structures_and_vibrations": "B3LYP-D4 in PySCF, in a C-PCM continuum of water with SMD's radii (but at least 2 Å for metals), then converged the lowest candidates, followed each saddle downhill to both its ends by relaxations in short steps, and gave the vibrations, by differences of its forces. Its basis is def2-SVP on H to F, and def2-TZVP on heavier atoms without the main groups' f functions, with diffuse functions on N, chalcogens and halogens. Every structure, vibration and energy here is from DFT or beyond. ", "energies": "Final energies are single points by PySCF, in the def2-TZVPD basis with density fitting, in SMD's continuum of water at 25 °C, with SMD18's radii for Br and I and at least 2 Å for each metal. Elements past Kr have def2's scalar-relativistic core potentials, and there is no other relativity, no spin–orbit coupling and no counterpoise correction. The second continuum is C-PCM, with 1.2 times the van der Waals radii (1.32 Å for H, and at least 2.4 Å for metals) and no surface tensions. The values in a vacuum are on the same structures. There most ions with two or more negative charges don't bind their last electrons, which only the basis holds in. CCSD(T) is a composite estimate of its basis limit in a vacuum, with ωB97M-V's solvation energy added: Hartree–Fock in quadruple zeta, MP2's correlation extrapolated from triple and quadruple zeta (both by PySCF), and Psi4's DLPNO-CCSD(T) less its local MP2 in triple zeta, with its normal cut-offs, but for a tight one on pairs and looser ones on triples. The bases are jun-cc-pV(n+d)Z for H, B to F and Al to Cl, cc-pwCVnZ for the d block, and aug-cc-pwCVnZ less its highest diffuse shell for the heavier p block, with core potentials from Cu on. The d block's outer cores and the heavier p block's d shells are correlated, and other cores are frozen. On 14 small reactions of ours, the local approximation was 0.014 eV (0.6% of their mean size) from canonical CCSD(T) on average, and at most 0.04 eV (3%), and bound every complex a little too weakly.", "charges_and_bond_orders": "Charges, Wiberg's bond orders (both in intrinsic atomic orbitals) and frontier levels are ωB97M-V's in SMD. Atoms are numbered by their lines in that point's own structure, and angles are in degrees.", "free_energies": "A free energy adds to each method's energy the zero-point and thermal terms of a rigid rotor and harmonic oscillator, with Grimme's free-rotor entropy for soft modes, at 1 mol/L. Each state is the lowest arrangement that was found for it, with no symmetry number or entropy of conformers, so values are for one bond. Changes of conformer and of hydrogen bonds, the moves of protons away from an intermediate's centre or within the reactants' and products' complexes, and a metal's uptake of water are all taken to be fast.", "barriers_and_rates": "The barrier is the largest rise in free energy along the path, from the separate reactants, their complex, or any intermediate that is reached before that rise's top. B3LYP-D4, with estimated thermal terms, judges which minima off the path are so reached. But where such a minimum seemed deep enough to raise the barrier, and its way in lay within about 30 kJ/mol of that top, ωB97M-V at 25 °C settles it for all methods. Every method's barrier is along the path that is lowest by ωB97M-V, which needn't be its own lowest. Rates are Eyring's, with no tunnelling or recrossing. The continuum is that of pure water at 25 °C at every temperature, which is a rough stand-in for a hot or concentrated bath, and its own entropy is counted in the energy. Bringing molecules together costs a gas's entropy here, so a barrier from the separate reactants probably grows too fast with temperature, by roughly 15 kJ/mol in 100 K, and these rates give no reliable activation energy."}, "known_errors": "These calculations missed their check against measurements, in every method. On 31 measured rates of molecules in water, ωB97M-V's barriers are 13 kJ/mol (17%) off on average, which is over a hundredfold in rate. It orders 49 of 53 clearly different pairs of molecules' rates rightly, but its differences are about as far off as the measured ones are large. Against 19 etch rates of Si, Ge and their compounds, each taken as one site's barrier, it's 27 kJ/mol (30%) off, and orders only 16 of 21 clear pairs rightly, so it doesn't predict selectivities. Its 22 activation energies are 30 kJ/mol (51%) too low on average. No molecule tested an oxidation, fluoride's attack on Si, or any bond of Si or Ge but Si–O, and nothing tested HfO₂, ZrO₂, a low-k film or any III–V compound but AlN. For bonds of Ge, ωB97M-V rightly makes SiGe slower than Si in TMAH, but with a barrier 40 kJ/mol (46%) too high. That of Ge in H₂O₂ is 57 (83%) too high, which wrongly makes it slower than Si there, though it really etches far faster. In our oxidations by peroxides, ωB97M-V is on average 14 kJ/mol (about 12% of the barrier) above CCSD(T) at 100 highest saddles whose O–O is over 1.7 Å, by up to 49, but on average level with it at 292 shorter ones. So a barrier with a long O–O is probably too high, and its choice between two mechanisms with unlike O–O lengths is unreliable. The products' complex is the lowest oxidised form that was found, which may lie further steps beyond the last saddle. In our own tests, three new searches in place of the one, with an earlier and less thorough way of following them up, moved 102 barriers by 4 kJ/mol (6%) on average, 13 of them by over 10, and by at most 26. Converging and vibrating the structures again in a triple-zeta basis on every atom moved 21 smaller cases' barriers by 1.2 kJ/mol (1.4%) on average, and by at most 4. The forces leave out the grid's response. Adding it, on a finer grid, moved 34 structures' free energies by 0.3 kJ/mol on average (0.4% of a typical barrier), and by at most 3.", "separate_reactants": {"about": "The zero of every level is the cluster alone at 1 mol/L, and the etchant together with its waters at 1 mol/L, each in the continuum. That leaves out the coming together of NH₃ and H₂O₂ from a dilute bath, whose free energy is +3 kJ/mol by ωB97M-V at 1 mol/L, from three waters round each.", "cluster": {"centre": "Ge2", "centre's_charge": 1.05, "centre's_neighbours": [{"atoms": "Ge2–Ge4", "group": "GeH₃, which leaves", "length_ang": 2.439, "bond_order": 0.94, "charge": 0.25}, {"atoms": "Ge2–O1", "group": "OH", "length_ang": 1.823, "bond_order": 0.74, "charge": -0.89, "hydrogen_bonds_accepted": 0, "angle_from_the_leaving_atom": 111}, {"atoms": "Ge2–O3", "group": "OH", "length_ang": 1.823, "bond_order": 0.74, "charge": -0.89, "hydrogen_bonds_accepted": 0, "angle_from_the_leaving_atom": 111}, {"atoms": "Ge2–H6", "group": "H", "length_ang": 1.534, "bond_order": 0.93, "charge": -0.1, "angle_from_the_leaving_atom": 121}], "highest_filled_eV": -9.793, "lowest_empty_eV": 1.009}, "etchant_with_its_waters": {"molecules": "H₂O₂ + NH₃ + 3 H₂O", "highest_filled_eV": -10.094}}, "mechanism": "oxidation in several steps", "lowest_path_found": [{"point": "the reactants' complex", "molecules": "Ge₂H₆O₂ + H₂O₂ + NH₃ + 3 H₂O", "free_energy_at_25_C_kJ_per_mol": {"ωB97M-V": 22.6, "PBE0-D3(BJ)": 18.7, "r²SCAN-D4": 14.6, "LC-ωPBE-D3(BJ)": 25.2, "ωB97M-V in C-PCM": 24.4}, "energy_without_thermal_terms_by_ωB97M-V_kJ_per_mol": -46.0, "centre": "Ge2", "centre's_charge": 1.03, "centre's_neighbours": [{"atoms": "Ge2–Ge4", "group": "GeH₃, which leaves", "length_ang": 2.439, "bond_order": 0.94, "charge": 0.26}, {"atoms": "Ge2–O1", "group": "OH", "length_ang": 1.822, "bond_order": 0.73, "charge": -0.86, "hydrogen_bonds_accepted": 1, "angle_from_the_leaving_atom": 110}, {"atoms": "Ge2–O3", "group": "OH", "length_ang": 1.821, "bond_order": 0.75, "charge": -0.86, "hydrogen_bonds_accepted": 1, "angle_from_the_leaving_atom": 111}, {"atoms": "Ge2–H12", "group": "H", "length_ang": 1.535, "bond_order": 0.93, "charge": -0.09, "angle_from_the_leaving_atom": 120}]}, {"point": "saddle 1", "what": "Between the two ends of its descents, Ge2–O5 forms and H21 moves from O5 to N7.", "unstable_mode_per_cm": "715i", "that_mode_mostly_changes": ["N7–H21", "O5–H21"], "free_energy_at_25_C_kJ_per_mol": {"ωB97M-V": 37.7, "PBE0-D3(BJ)": 36.7, "r²SCAN-D4": 29.3, "LC-ωPBE-D3(BJ)": 38.4, "ωB97M-V in C-PCM": 43.7}, "energy_without_thermal_terms_by_ωB97M-V_kJ_per_mol": -15.0, "note": "By ωB97M-V, with the thermal terms, it lies under a neighbouring minimum, and so is no barrier from that side.", "centre": "Ge2", "centre's_charge": 1.03, "centre's_neighbours": [{"atoms": "Ge2–Ge4", "group": "GeH₃, which leaves", "length_ang": 2.436, "bond_order": 0.94, "charge": 0.25}, {"atoms": "Ge2–O1", "group": "OH", "length_ang": 1.856, "bond_order": 0.69, "charge": -0.91, "hydrogen_bonds_accepted": 0, "angle_from_the_leaving_atom": 105}, {"atoms": "Ge2–O3", "group": "OH", "length_ang": 1.856, "bond_order": 0.66, "charge": -0.81, "hydrogen_bonds_accepted": 2, "angle_from_the_leaving_atom": 111}, {"atoms": "Ge2–O5", "group": "OH(O)", "length_ang": 2.492, "bond_order": 0.17, "charge": -0.45, "hydrogen_bonds_accepted": 1, "angle_from_the_leaving_atom": 80}, {"atoms": "Ge2–H12", "group": "H", "length_ang": 1.531, "bond_order": 0.91, "charge": -0.1, "angle_from_the_leaving_atom": 128}], "other_changing_bonds": [{"atoms": "O5–H21", "length_ang": 1.193, "bond_order": 0.45}, {"atoms": "N7–H21", "length_ang": 1.31, "bond_order": 0.42}]}, {"point": "intermediate 1", "what": "an adduct", "molecules": "Ge₂H₇O₄⁻ + NH₄⁺ + 3 H₂O", "free_energy_at_25_C_kJ_per_mol": {"ωB97M-V": 42.7, "PBE0-D3(BJ)": 41.8, "r²SCAN-D4": 30.5, "LC-ωPBE-D3(BJ)": 46.6, "ωB97M-V in C-PCM": 41.7}, "energy_without_thermal_terms_by_ωB97M-V_kJ_per_mol": -29.7, "centre": "Ge2", "centre's_charge": 1.03, "centre's_neighbours": [{"atoms": "Ge2–Ge4", "group": "GeH₃, which leaves", "length_ang": 2.45, "bond_order": 0.91, "charge": 0.22}, {"atoms": "Ge2–O1", "group": "OH", "length_ang": 1.963, "bond_order": 0.53, "charge": -0.9, "hydrogen_bonds_accepted": 1, "angle_from_the_leaving_atom": 95}, {"atoms": "Ge2–O3", "group": "OH", "length_ang": 1.864, "bond_order": 0.65, "charge": -0.81, "hydrogen_bonds_accepted": 2, "angle_from_the_leaving_atom": 115}, {"atoms": "Ge2–O5", "group": "O(O)", "length_ang": 2.05, "bond_order": 0.42, "charge": -0.54, "hydrogen_bonds_accepted": 1, "angle_from_the_leaving_atom": 85}, {"atoms": "Ge2–H12", "group": "H", "length_ang": 1.541, "bond_order": 0.89, "charge": -0.13, "angle_from_the_leaving_atom": 132}]}, {"point": "saddle 2", "what": "Between the two ends of its descents, Ge4–O5 forms, Ge2–Ge4 breaks, O5–O6 breaks and H11 moves from O1 to O6.", "unstable_mode_per_cm": "495i", "that_mode_mostly_changes": ["O5–O6", "Ge4–O5"], "free_energy_at_25_C_kJ_per_mol": {"ωB97M-V": 109.5, "PBE0-D3(BJ)": 92.0, "r²SCAN-D4": 55.4, "LC-ωPBE-D3(BJ)": 136.1, "ωB97M-V in C-PCM": 100.6}, "energy_without_thermal_terms_by_ωB97M-V_kJ_per_mol": 38.0, "centre": "Ge2", "centre's_charge": 1.2, "centre's_neighbours": [{"atoms": "Ge2–Ge4", "group": "GeH₃(O), which leaves", "length_ang": 2.613, "bond_order": 0.61, "charge": 0.2}, {"atoms": "Ge2–O1", "group": "OH", "length_ang": 1.866, "bond_order": 0.63, "charge": -0.86, "hydrogen_bonds_accepted": 1, "angle_from_the_leaving_atom": 151}, {"atoms": "Ge2–O3", "group": "OH", "length_ang": 1.864, "bond_order": 0.63, "charge": -0.86, "hydrogen_bonds_accepted": 1, "angle_from_the_leaving_atom": 95}, {"atoms": "Ge2–O5", "group": "O(Ge)(O)", "length_ang": 1.873, "bond_order": 0.62, "charge": -0.56, "hydrogen_bonds_accepted": 0, "angle_from_the_leaving_atom": 65}, {"atoms": "Ge2–H12", "group": "H", "length_ang": 1.546, "bond_order": 0.86, "charge": -0.14, "angle_from_the_leaving_atom": 104}], "other_changing_bonds": [{"atoms": "Ge4–O5", "length_ang": 2.486, "bond_order": 0.23}, {"atoms": "O5–O6", "length_ang": 1.692, "bond_order": 0.73}]}, {"point": "the products' complex", "molecules": "Ge₂H₆O₃ + NH₃ + 4 H₂O", "free_energy_at_25_C_kJ_per_mol": {"ωB97M-V": -351.0, "PBE0-D3(BJ)": -337.7, "r²SCAN-D4": -348.3, "LC-ωPBE-D3(BJ)": -346.5, "ωB97M-V in C-PCM": -348.6}, "energy_without_thermal_terms_by_ωB97M-V_kJ_per_mol": -421.1, "centre": "Ge2", "centre's_charge": 1.48, "centre's_neighbours": [{"atoms": "Ge2–Ge4", "group": "GeH₃(O), which leaves", "length_ang": 3.255, "bond_order": 0, "charge": 0.82}, {"atoms": "Ge2–O1", "group": "O(Ge)", "length_ang": 1.782, "bond_order": 0.75, "charge": -0.92, "hydrogen_bonds_accepted": 2}, {"atoms": "Ge2–O3", "group": "OH", "length_ang": 1.774, "bond_order": 0.82, "charge": -0.9, "hydrogen_bonds_accepted": 0}, {"atoms": "Ge2–O8", "group": "OH", "length_ang": 1.808, "bond_order": 0.72, "charge": -0.85, "hydrogen_bonds_accepted": 1}, {"atoms": "Ge2–H12", "group": "H", "length_ang": 1.524, "bond_order": 0.89, "charge": -0.1}]}], "barrier": {"at_25_C_kJ_per_mol": {"ωB97M-V": 109.5, "PBE0-D3(BJ)": 92.0, "r²SCAN-D4": 55.4, "LC-ωPBE-D3(BJ)": 136.1, "ωB97M-V in C-PCM": 100.6}, "range_over_the_methods_kJ_per_mol": 80.7, "that_range_as_percent_of_ωB97M-V's_barrier": 74, "by_ωB97M-V_it_runs": "from the separate reactants to saddle 2", "its_parts_by_ωB97M-V_kJ_per_mol": {"energy_in_a_vacuum": 1.9, "the_continuum": 36.1, "zero_point_energy": 10.2, "thermal_enthalpy": -3.5, "minus_T_times_entropy": 64.8}, "the_same_rise_by_the_structures'_B3LYP-D4_kJ_per_mol": 90.7}, "rates": [{"celsius": 25, "barrier_by_ωB97M-V_kJ_per_mol": 109.5, "log10_of_the_rate_per_second_with_1_mol_per_L_of_etchant_with_its_parts_together": {"ωB97M-V": -6.4, "PBE0-D3(BJ)": -3.3, "r²SCAN-D4": 3.1, "LC-ωPBE-D3(BJ)": -11.1, "ωB97M-V in C-PCM": -4.8}}, {"celsius": 80, "barrier_by_ωB97M-V_kJ_per_mol": 121.2, "log10_of_the_rate_per_second_with_1_mol_per_L_of_etchant_with_its_parts_together": {"ωB97M-V": -5.1, "PBE0-D3(BJ)": -2.5, "r²SCAN-D4": 2.9, "LC-ωPBE-D3(BJ)": -9.0, "ωB97M-V in C-PCM": -3.7}}], "net_reaction": {"about": "That bond's reaction with the neutral reagent, between separate molecules in the continuum with no explicit water, each at 1 mol/L but for water, which is pure. The path's own products may differ from these, as by taking up water. Against eight measured equilibria, ωB97M-V's net reactions are 28 kJ/mol (109%) too favourable for the four in which HF replaces a borate's OH, and 6 (47%) off on average for the rest.", "smiles": "OO + [OH][GeH]([OH])[GeH3] >> O + [OH][GeH]([OH])[O][GeH3]", "free_energy_at_25_C_kJ_per_mol": {"ωB97M-V": -373.8, "PBE0-D3(BJ)": -357.1, "r²SCAN-D4": -367.5, "LC-ωPBE-D3(BJ)": -372.7, "CCSD(T)": -381.3, "ωB97M-V in C-PCM": -374.1}, "energy_without_thermal_terms_by_ωB97M-V_kJ_per_mol": -387.8}, "other_saddles_or_held_points": {"about": "These are the structures' own B3LYP-D4 energies, with no thermal terms, above the reactants' complex. None is on the paths above.", "list": [{"between": ["the reactants' complex", "an adduct"], "is_a_saddle": false, "energy_kJ_per_mol": 32.7, "changing_bonds_ang": ["Ge–N 3.51"]}, {"between": ["the reactants' complex", "the products' complex"], "is_a_saddle": true, "energy_kJ_per_mol": 83.2, "changing_bonds_ang": ["Ge–Ge 2.58", "Ge–O 1.98", "Ge–O 2.44", "O–O 1.70"]}]}, "starts_in_the_search": 9134, "series": ["Ge–GeH₃, with H or OH on the centre, in which what changes is the number of OH groups on the centre", "GeH(OH)₂–GeH₃ with each etchant"], "structures_ang": {"the separate cluster": ["O -1.047 -1.792 -0.688", "Ge -0.960 -0.060 -0.128", "O -1.459 -0.061 1.626", "Ge 1.295 0.834 -0.391", "H -0.234 -2.281 -0.481", "H -2.161 0.590 -0.828", "H -0.713 -0.266 2.212", "H 1.329 2.286 0.114", "H 2.259 -0.032 0.440", "H 1.692 0.783 -1.876"], "the reactants' complex": ["O 0.571 -1.318 -0.446", "Ge -1.135 -1.869 -0.768", "O -2.073 -0.377 -1.229", "Ge -2.081 -2.889 1.236", "O -0.071 1.908 0.911", "O 0.756 0.792 1.302", "N 3.184 1.670 0.751", "O -0.284 1.698 -1.739", "O -2.664 0.923 1.147", "O 1.871 0.048 -2.402", "H 0.596 -0.596 0.232", "H -1.016 -2.680 -2.066", "H -2.403 0.073 -0.412", "H -1.288 -4.162 1.579", "H -3.557 -3.245 0.987", "H -1.978 -1.886 2.399", "H -0.096 1.848 -0.094", "H 1.718 1.141 1.119", "H 3.825 0.893 0.567", "H 3.170 2.246 -0.094", "H 3.612 2.236 1.488", "H 0.534 1.248 -2.052", "H -0.949 0.971 -1.697", "H -1.754 1.301 1.191", "H -2.681 0.238 1.833", "H 1.468 -0.535 -1.708", "H 2.725 0.322 -2.035"], "saddle 1": ["O -3.163 -1.672 -0.131", "Ge -1.365 -1.214 -0.078", "O -1.422 0.212 -1.266", "Ge -0.997 -0.444 2.204", "O 1.087 -0.780 -0.163", "O 1.793 -1.308 -1.312", "N 1.833 1.603 0.002", "O -0.991 2.680 -0.110", "O 0.516 0.232 -3.146", "O 2.236 -2.290 1.806", "H -3.704 -1.074 0.407", "H -0.809 -2.467 -0.761", "H -2.304 0.241 -1.674", "H 0.124 0.602 2.271", "H -2.316 0.176 2.705", "H -0.632 -1.648 3.092", "H 1.562 -2.389 2.495", "H 1.398 -0.787 -2.061", "H 0.976 2.175 0.007", "H 2.406 1.889 -0.795", "H 1.468 0.347 -0.073", "H -1.343 2.630 0.791", "H -1.184 1.794 -0.501", "H -0.237 0.304 -2.505", "H 0.911 1.117 -3.172", "H 2.360 1.803 0.855", "H 1.797 -1.732 1.114"], "intermediate 1": ["O -2.527 -1.529 0.464", "Ge -0.580 -1.347 0.298", "O -0.733 0.096 -0.871", "Ge -0.203 -0.747 2.644", "O 1.459 -1.211 0.139", "O 2.006 -1.737 -1.102", "N 2.443 1.272 0.442", "O -0.127 2.476 0.283", "O 1.227 0.371 -2.679", "O -3.457 -0.278 -1.708", "H -2.880 -0.956 1.162", "H -0.511 -2.699 -0.439", "H -1.629 0.111 -1.271", "H 1.037 0.146 2.838", "H -1.439 0.011 3.177", "H -0.020 -2.019 3.498", "H -3.253 -0.849 -0.916", "H 1.844 -0.997 -1.741", "H 1.589 1.872 0.450", "H 3.049 1.541 -0.338", "H 2.116 0.258 0.329", "H -0.575 2.533 1.140", "H -0.442 1.623 -0.116", "H 0.458 0.367 -2.048", "H 1.700 1.197 -2.499", "H 2.957 1.386 1.321", "H -3.508 -0.891 -2.457"], "saddle 2": ["O 1.127 1.340 1.333", "Ge 1.886 -0.157 0.518", "O 1.150 -1.210 1.869", "Ge 1.832 -2.045 -1.289", "O 1.330 0.388 -1.185", "O 0.986 2.026 -1.435", "N -1.704 1.480 -1.021", "O -2.055 -1.341 -0.986", "O -1.600 -1.252 1.706", "O -1.500 1.527 1.843", "H 1.172 2.060 0.680", "H 3.395 0.049 0.788", "H 1.445 -2.130 1.781", "H 2.913 -1.921 -2.389", "H 2.193 -3.323 -0.470", "H 0.495 -2.376 -1.995", "H -1.857 0.454 -1.148", "H 1.442 2.132 -2.287", "H -2.391 2.011 -1.563", "H -1.807 1.689 -0.010", "H -0.730 1.736 -1.314", "H -1.887 -1.383 -0.008", "H -1.275 -1.756 -1.387", "H -1.759 -0.295 1.858", "H -0.616 -1.316 1.782", "H -0.506 1.476 1.756", "H -1.679 2.138 2.573"], "the products' complex": ["O -0.228 0.179 1.430", "Ge 0.882 1.551 1.183", "O 0.666 2.167 -0.466", "Ge -1.184 -0.257 2.931", "O 1.355 0.413 -2.412", "O 2.766 -1.233 -0.636", "N -2.477 0.514 -0.825", "O 2.500 0.757 1.329", "O -0.990 -1.046 -2.436", "O 0.179 -2.106 -0.123", "H 1.944 -0.178 -1.887", "H 0.676 2.684 2.182", "H 0.912 1.515 -1.181", "H -1.303 1.018 3.778", "H -2.532 -0.748 2.390", "H -0.392 -1.365 3.642", "H 0.533 -0.116 -2.538", "H 1.907 -1.688 -0.462", "H -2.605 1.483 -1.127", "H -1.880 0.533 0.007", "H -3.394 0.170 -0.535", "H 3.230 1.397 1.305", "H 2.795 -0.548 0.067", "H -1.495 -1.440 -3.162", "H -1.636 -0.460 -1.909", "H 0.018 -1.309 0.432", "H -0.250 -1.884 -0.979"]}, "run_times": ["search by a learned potential (OrbMol-v2) plus a model of solvation (27 atoms): 791 s on 32 vCPUs (AMD EPYC).", "convergence of saddles, with the descents to their ends, by B3LYP-D4 in C-PCM water, in PySCF, 6 runs (27 atoms): 133 to 1,083 s each on 8 vCPUs (AMD EPYC, Intel Xeon).", "relaxation of the lowest candidates by B3LYP-D4 in C-PCM water, in PySCF, 3 runs (27 atoms): 429 to 560 s each on 8 vCPUs (AMD EPYC).", "vibrations by B3LYP-D4 in C-PCM water, in PySCF, 6 runs (17 to 27 atoms): 131 to 1,465 s each on 16 vCPUs (AMD EPYC, Intel Xeon).", "def2-TZVPD single points in PySCF, in four functionals in SMD water, and in ωB97M-V also in C-PCM and a vacuum, 11 runs (3 to 27 atoms): 18 to 1,640 s each on 4 vCPUs (AMD EPYC, Intel Xeon).", "search by a learned potential (OrbMol-v2) plus a model of solvation, 3 runs (3 to 10 atoms): 10 to 240 s each on 4 vCPUs (AMD EPYC).", "relaxation of the lowest candidates by B3LYP-D4 in C-PCM water, in PySCF, 5 runs (3 to 17 atoms): 17 to 349 s each on 4 vCPUs (AMD EPYC, Intel Xeon).", "vibrations by B3LYP-D4 in C-PCM water, in PySCF, 4 runs (3 to 11 atoms): 7 to 213 s each on 4 vCPUs (AMD EPYC).", "search by a learned potential (OrbMol-v2) plus a model of solvation, 2 runs (11 to 17 atoms): 72 to 508 s each on 16 vCPUs (AMD EPYC)."]}